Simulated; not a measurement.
{"series": "H replaced by I (1/2 for each (1×1) cell), on H-ended (110) faces of the class: group IV", "what_changes": "the material, and with it the slab's cell and thickness", "about": "These values are gathered from the members' own records, and the series may have further members that aren't given here. A pair of members is compared in the methods that have both. The methods disagree on it if two put it in opposite orders, each by more than any stated margin, and it's otherwise too close to tell if one is within that margin. Signs are counted likewise. A percentage is null where the mean size is within the margin. Agreement between methods doesn't show that they're right.", "quantities": [{"quantity": "the mean energy of H(surface) + HI(g) → I(surface) + H₂(g), in eV", "methods_and_checks": ["r²SCAN+rVV10, on the lowest structures that a search on learned potentials and DFT's relaxations found. A mean or a change counts from the starting surface. RPBE, rev-vdW-DF2 and HSE06 are single points on the r²SCAN+rVV10 structures and lattice, and of those only rev-vdW-DF2 has dispersion. The cell keeps the untreated lattice, so a modified layer can be strained. Energies have no zero-point, thermal or spin–orbit terms, and none is a barrier. Against measurements, r²SCAN+rVV10 overbound atoms on metals by a mean 12% of their bonds (28% for halogens), where RPBE erred by 5%, and its shifts of levels were off by 38%. Both missed our marks. No binding energy was checked on a semiconductor."], "members": [{"member": "Ge(110), with one H on each top Ge atom, at 2.2 per nm²", "note": "The added atoms lie on the surface, and break none of its back bonds.", "r²SCAN+rVV10": -1.0, "RPBE": -0.65, "rev-vdW-DF2": -1.01, "HSE06": -0.73}, {"member": "Si(110), with one H on each top Si atom, at 2.4 per nm²", "note": "The added atoms lie on the surface, and break none of its back bonds.", "r²SCAN+rVV10": -0.89, "RPBE": -0.5, "rev-vdW-DF2": -0.88, "HSE06": -0.62}], "agreement": {"margin": 0.03, "all methods": {"on_each_member's_sign": {"agree": 2, "disagree": 0}, "on_each_pair's_order": {"agree": 1, "disagree": 0}}, "RPBE against r²SCAN+rVV10": {"on_each_member's_sign": {"agree": 2, "disagree": 0}, "on_each_pair's_order": {"agree": 1, "disagree": 0}, "mean_difference": 0.37, "mean_absolute_difference_as_percent_of_the_mean_size": 39.2, "mean_absolute_difference_in_changes_between_members_as_percent_of_their_mean_size": 36.4}, "rev-vdW-DF2 against r²SCAN+rVV10": {"on_each_member's_sign": {"agree": 2, "disagree": 0}, "on_each_pair's_order": {"agree": 1, "disagree": 0}, "mean_difference": 0.0, "mean_absolute_difference_as_percent_of_the_mean_size": 1.1, "mean_absolute_difference_in_changes_between_members_as_percent_of_their_mean_size": 18.2}, "HSE06 against r²SCAN+rVV10": {"on_each_member's_sign": {"agree": 2, "disagree": 0}, "on_each_pair's_order": {"agree": 1, "disagree": 0}, "mean_difference": 0.27, "mean_absolute_difference_as_percent_of_the_mean_size": 28.6, "mean_absolute_difference_in_changes_between_members_as_percent_of_their_mean_size": 0.0}}}, {"quantity": "the rise of the vacuum level over the slab's inside, in eV", "methods_and_checks": ["r²SCAN+rVV10, on the lowest structures that a search on learned potentials and DFT's relaxations found. A mean or a change counts from the starting surface. RPBE, rev-vdW-DF2 and HSE06 are single points on the r²SCAN+rVV10 structures and lattice, and of those only rev-vdW-DF2 has dispersion. The cell keeps the untreated lattice, so a modified layer can be strained. Energies have no zero-point, thermal or spin–orbit terms, and none is a barrier. Against measurements, r²SCAN+rVV10 overbound atoms on metals by a mean 12% of their bonds (28% for halogens), where RPBE erred by 5%, and its shifts of levels were off by 38%. Both missed our marks. No binding energy was checked on a semiconductor."], "members": [{"member": "Ge(110), with one H on each top Ge atom, at 2.2 per nm²", "r²SCAN+rVV10": 0.58, "RPBE": 0.55, "rev-vdW-DF2": 0.54, "HSE06": 0.61}, {"member": "Si(110), with one H on each top Si atom, at 2.4 per nm²", "r²SCAN+rVV10": 0.4, "RPBE": 0.37, "rev-vdW-DF2": 0.37, "HSE06": 0.43}], "agreement": {"margin": 0.03, "all methods": {"on_each_member's_sign": {"agree": 2, "disagree": 0}, "on_each_pair's_order": {"agree": 1, "disagree": 0}}, "RPBE against r²SCAN+rVV10": {"on_each_member's_sign": {"agree": 2, "disagree": 0}, "on_each_pair's_order": {"agree": 1, "disagree": 0}, "mean_difference": -0.03, "mean_absolute_difference_as_percent_of_the_mean_size": 6.1, "mean_absolute_difference_in_changes_between_members_as_percent_of_their_mean_size": 0.0}, "rev-vdW-DF2 against r²SCAN+rVV10": {"on_each_member's_sign": {"agree": 2, "disagree": 0}, "on_each_pair's_order": {"agree": 1, "disagree": 0}, "mean_difference": -0.035, "mean_absolute_difference_as_percent_of_the_mean_size": 7.1, "mean_absolute_difference_in_changes_between_members_as_percent_of_their_mean_size": 5.6}, "HSE06 against r²SCAN+rVV10": {"on_each_member's_sign": {"agree": 2, "disagree": 0}, "on_each_pair's_order": {"agree": 1, "disagree": 0}, "mean_difference": 0.03, "mean_absolute_difference_as_percent_of_the_mean_size": 6.1, "mean_absolute_difference_in_changes_between_members_as_percent_of_their_mean_size": 0.0}}}]}